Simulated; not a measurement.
{"material": "amorphous SiO₂/largely crystalline HfO₂ with an oxide layer of 50% Be and 50% Y", "family": "dipole layers between amorphous silica and largely crystalline hafnia", "design": {"dopant": "Be", "codopant": "Y", "share": 50}, "added_cations_1e14_per_cm2": {"Be": 3.63, "Y": 3.63}, "method": "Learned potentials made this structure. NEP89 quenched the two films, and PET-MAD relaxed them, and then, with every mass set to 25 u, melted the middle of the stack at 5000 K, held it at 3200 K for 4.5 ps, cooled it to 1400 K in 9 ps and then to 100 K, and relaxed it. r²SCAN at 500 eV (PAW, Γ point, dipole correction) then relaxed it for up to 12 steps, towards 0.12 eV/Å. Atoms tagged 0 stayed where the potentials put them, and those tagged 2 moved as one body. The undoped stacks' and crystalline oxides' values were calculated beforehand in the DFT code, with the same PAW files. A threshold shift is the vacuum step of a blank, which is the same stack with a layer of HfO₂, less this stack's.", "check_against_measurements": "This method missed its check: for six elements, differences between mean shifts were 0.32 V off, where 0.25 was allowed and predicting no change gives 0.44. That supports a large change's direction, and not its size. The other quantities are unchecked. No measured shift was compared for Be. Measured with Y alone, in other stacks: −0.14 V for 0.1 nm of its oxide, and −0.22 V for 0.7 nm (Zheng et al., IEEE Transactions on Electron Devices, 2022).", "limits": "There is no silicon channel, gate metal or fixed charge, and the layer was put at the interface by hand. The potentials have no explicit long-range electrostatics. PET-MAD's energies favour large dipoles more than r²SCAN's do, so it probably exaggerates differences between layers. The slab's free faces can set its gap. The melt's height is fixed by an assumed volume for each oxide, which the added thickness mostly repeats.", "note": "This is one small glass. Its step scatters from glass to glass by 0.6 to 1.2 V, depending on the layer, so only the mean of many is a prediction. A state's shares are as the DFT code divides it among the atoms, and another division would give other shares.", "zero_of_the_shifts": "The blank only adds HfO₂ to HfO₂, which should shift nothing, yet its vacuum step lies 0.26 ± 0.05 V from that of the stack with no layer, for an unknown cause. So the zero of these shifts is unsure by about that much, and those from the blank were mostly more negative than the measured ones. This layer's mean shift is negative from the blank and positive from the stack with no layer, so the calculation doesn't show which way it moves a threshold.", "threshold_shift_of_all_cells_V": {"mean": -0.148, "standard_error": 0.07, "cells": 128, "mean_from_the_stack_with_no_layer": 0.117}, "r2SCAN": {"vacuum_step_hafnia_less_silica_eV": -2.091, "slab_gap_eV": 3.978, "highest_filled_state_shares": {"O": 0.95, "Si": 0.04, "Hf": 0.0, "Be": 0.0, "Y": 0.01}, "lowest_empty_state_shares": {"O": 0.4, "Si": 0.0, "Hf": 0.6, "Be": 0.0, "Y": 0.0}, "threshold_shift_V": 0.262, "largest_force_left_eV_per_angstrom": 0.076, "dopants": {"Be": {"effective_coordination_number": 3.14, "oxygen_bond_angstrom": 1.585, "share_of_its_oxygens_on_Si": 0.64, "share_of_its_oxygens_on_Hf": 0.36}, "Y": {"effective_coordination_number": 5.56, "oxygen_bond_angstrom": 2.264, "share_of_its_oxygens_on_Si": 0.41, "share_of_its_oxygens_on_Hf": 0.59}}, "Si_O_Si_bridges": 41, "oxygens_on_one_Si": 14, "O_O_bonds": 0}, "structure_from_the_learned_potentials": {"cell_angstrom": [10.5, 10.5, 28.0], "elements": "O O Si O O Si O O O O Si Si O Si O O Si Si Si O Si O O O Si Si O O O O Si Si O O O O Si O O O O O Si O Si Si O Si O O O O Si O O O O O O O O Si O Si Si Si O O Si O O O O O Hf O O O O O O Hf Hf Hf Hf O Hf Hf O O O O O O O Hf O Hf O O O O O O Hf O Hf Hf O O Hf O Hf O O O O O Hf Hf Hf O O Hf O O O Hf O O O Hf Hf O O Hf O O O O Hf Hf O O Be Be O O O Y O Be O Y O Y Be O Y O O O", "tags": "100111001101111001110010100101000110100000010100001100010110011111110101211221212111122111112222212112211222112221221111111122221112212212112222111111111111111111", "positions_angstrom": [[8.514, 5.181, 13.101], [4.109, 6.675, 7.245], [1.584, 4.051, 7.768], [9.267, 10.204, 11.819], [6.436, 5.471, 11.387], [2.881, 3.277, 10.374], [2.352, 7.379, 5.492], [8.678, 5.124, 7.385], [5.208, 0.481, 10.089], [8.757, 3.554, 9.481], [1.629, 8.667, 6.212], [7.045, 5.883, 12.87], [1.37, 0.439, 11.969], [1.78, 8.759, 9.415], [7.402, 7.491, 13.085], [1.655, 8.47, 7.838], [7.398, 9.168, 8.301], [3.047, 6.981, 11.41], [7.788, 0.008, 11.12], [6.661, 9.919, 12.136], [3.836, 0.393, 6.07], [2.869, 3.189, 7.3], [2.369, 5.831, 12.361], [0.127, 3.354, 7.604], [1.357, 6.004, 13.631], [7.943, 5.652, 6.021], [7.91, 9.407, 5.201], [0.455, 9.532, 9.893], [6.96, 10.434, 7.381], [1.916, 7.448, 10.324], [5.672, 6.67, 7.664], [6.789, 10.482, 5.76], [5.194, 10.15, 5.52], [3.088, 9.7, 9.722], [4.234, 6.45, 10.426], [5.534, 3.272, 6.426], [0.12, 0.156, 10.987], [0.074, 8.82, 5.724], [6.182, 8.06, 8.36], [6.534, 6.389, 6.333], [7.602, 4.289, 5.149], [2.514, 9.981, 5.818], [3.943, 3.288, 6.07], [2.261, 6.542, 14.942], [9.007, 8.393, 5.927], [2.313, 7.917, 15.81], [3.984, 0.674, 7.675], [2.973, 6.073, 6.239], [8.116, 2.613, 7.052], [3.692, 1.853, 5.316], [2.93, 1.794, 9.733], [1.89, 4.165, 9.406], [9.042, 3.619, 7.899], [3.614, 4.779, 5.416], [7.008, 1.477, 5.116], [4.411, 3.898, 10.384], [8.846, 6.849, 5.374], [2.282, 2.982, 11.878], [9.666, 3.178, 12.003], [8.65, 8.45, 7.525], [5.913, 5.393, 8.633], [3.881, 0.59, 9.249], [10.211, 1.475, 10.138], [9.081, 2.519, 10.683], [2.211, 1.607, 12.791], [5.3, 5.262, 10.213], [6.271, 5.358, 14.178], [7.733, 1.617, 10.951], [7.038, 2.917, 5.886], [7.802, 9.651, 9.757], [1.665, 5.462, 6.99], [0.574, 4.504, 13.814], [0.384, 6.018, 22.878], [9.028, 4.153, 17.363], [2.533, 4.211, 18.683], [8.024, 7.759, 20.869], [5.303, 0.764, 21.064], [0.272, 7.148, 13.389], [8.068, 2.507, 22.824], [1.073, 7.739, 16.955], [0.378, 2.518, 22.883], [8.194, 0.792, 15.475], [2.449, 7.734, 18.816], [10.291, 5.907, 17.423], [5.167, 5.974, 17.532], [0.376, 9.52, 22.884], [6.776, 4.258, 22.451], [7.72, 7.766, 18.758], [9.095, 0.81, 17.339], [6.654, 0.338, 16.95], [9.041, 8.008, 17.238], [6.577, 6.0, 19.03], [8.024, 4.256, 20.866], [8.068, 9.504, 22.83], [5.303, 4.264, 21.061], [1.526, 7.769, 22.455], [0.053, 0.766, 21.067], [2.612, 0.829, 18.669], [2.774, 7.775, 20.868], [3.849, 2.508, 19.168], [6.94, 2.314, 15.308], [8.024, 0.755, 20.871], [5.303, 7.767, 21.063], [1.371, 2.476, 18.912], [5.202, 9.501, 17.574], [0.051, 7.768, 21.068], [4.188, 2.514, 21.35], [6.774, 7.759, 22.454], [4.005, 0.649, 17.194], [6.477, 4.525, 17.012], [1.524, 0.768, 22.458], [8.073, 6.003, 22.824], [9.439, 2.513, 21.353], [6.617, 2.465, 18.699], [5.627, 2.512, 22.878], [2.819, 9.52, 22.829], [2.216, 9.398, 15.252], [1.035, 4.257, 17.153], [7.665, 4.227, 18.801], [10.37, 9.572, 17.515], [10.401, 2.551, 17.496], [1.178, 0.823, 16.978], [3.927, 9.42, 19.171], [7.711, 0.753, 18.835], [2.774, 4.266, 20.865], [2.824, 6.019, 22.819], [2.822, 2.522, 22.827], [9.441, 6.012, 21.352], [7.661, 9.644, 14.511], [9.147, 9.564, 19.228], [3.928, 6.13, 19.157], [9.437, 9.515, 21.356], [6.773, 0.759, 22.456], [1.412, 9.513, 18.861], [5.63, 6.012, 22.875], [4.191, 6.015, 21.347], [9.119, 6.06, 19.131], [0.053, 4.263, 21.067], [1.394, 6.04, 18.904], [9.396, 6.019, 15.666], [1.529, 4.266, 22.453], [4.187, 9.516, 21.354], [5.626, 9.512, 22.882], [2.774, 0.773, 20.872], [9.789, 4.441, 12.769], [0.42, 2.954, 14.441], [10.164, 9.96, 15.435], [1.376, 1.744, 14.22], [3.671, 1.058, 13.088], [9.242, 7.909, 14.622], [9.696, 2.531, 15.35], [7.115, 8.975, 13.251], [6.202, 7.743, 17.204], [4.446, 10.027, 11.872], [9.151, 2.475, 19.236], [7.943, 4.334, 15.219], [1.194, 0.166, 15.361], [6.575, 9.506, 19.084], [5.301, 2.499, 16.912], [3.598, 7.778, 16.939], [3.885, 4.361, 17.187], [3.633, 8.146, 12.318]]}, "structure_after_r2SCAN": {"cell_angstrom": [10.5, 10.5, 28.0], "elements": "O O Si O O Si O O O O Si Si O Si O O Si Si Si O Si O O O Si Si O O O O Si Si O O O O Si O O O O O Si O Si Si O Si O O O O Si O O O O O O O O Si O Si Si Si O O Si O O O O O Hf O O O O O O Hf Hf Hf Hf O Hf Hf O O O O O O O Hf O Hf O O O O O O Hf O Hf Hf O O Hf O Hf O O O O O Hf Hf Hf O O Hf O O O Hf O O O Hf Hf O O Hf O O O O Hf Hf O O Be Be O O O Y O Be O Y O Y Be O Y O O O", "tags": "100111001101111001110010100101000110100000010100001100010110011111110101211221212111122111112222212112211222112221221111111122221112212212112222111111111111111111", "positions_angstrom": [[8.491, 5.222, 12.914], [4.109, 6.675, 7.245], [1.584, 4.051, 7.768], [9.23, 10.205, 11.828], [6.429, 5.48, 11.284], [2.856, 3.292, 10.347], [2.352, 7.379, 5.492], [8.678, 5.124, 7.385], [5.176, 0.512, 10.076], [8.76, 3.558, 9.486], [1.629, 8.667, 6.212], [7.041, 5.96, 12.718], [1.35, 0.424, 11.927], [1.756, 8.766, 9.406], [7.428, 7.555, 12.894], [1.655, 8.47, 7.838], [7.398, 9.168, 8.301], [3.058, 6.983, 11.351], [7.752, 0.023, 11.101], [6.594, 9.951, 12.077], [3.836, 0.393, 6.07], [2.869, 3.189, 7.3], [2.399, 5.794, 12.259], [0.127, 3.354, 7.604], [1.334, 6.037, 13.464], [7.943, 5.652, 6.021], [7.91, 9.407, 5.201], [0.413, 9.502, 9.892], [6.96, 10.434, 7.381], [1.908, 7.453, 10.301], [5.672, 6.67, 7.664], [6.789, 10.482, 5.76], [5.194, 10.15, 5.52], [3.048, 9.728, 9.727], [4.232, 6.472, 10.355], [5.534, 3.272, 6.426], [0.083, 0.135, 10.969], [0.074, 8.82, 5.724], [6.182, 8.06, 8.36], [6.534, 6.389, 6.333], [7.602, 4.289, 5.149], [2.514, 9.981, 5.818], [3.943, 3.288, 6.07], [2.198, 6.616, 14.776], [9.007, 8.393, 5.927], [2.222, 8.036, 15.568], [3.984, 0.674, 7.675], [2.973, 6.073, 6.239], [8.116, 2.613, 7.052], [3.692, 1.853, 5.316], [2.889, 1.809, 9.711], [1.871, 4.193, 9.399], [9.042, 3.619, 7.899], [3.614, 4.779, 5.416], [7.008, 1.477, 5.116], [4.379, 3.906, 10.369], [8.846, 6.849, 5.374], [2.239, 2.996, 11.84], [9.671, 3.138, 12.004], [8.65, 8.45, 7.525], [5.913, 5.393, 8.633], [3.85, 0.611, 9.238], [10.17, 1.445, 10.113], [9.069, 2.508, 10.67], [2.188, 1.613, 12.718], [5.27, 5.26, 10.163], [6.25, 5.49, 14.031], [7.714, 1.633, 10.967], [7.038, 2.917, 5.886], [7.81, 9.666, 9.749], [1.665, 5.462, 6.99], [0.536, 4.56, 13.667], [0.232, 6.142, 22.611], [8.931, 4.276, 17.123], [2.426, 4.332, 18.413], [7.873, 7.884, 20.602], [5.152, 0.888, 20.798], [0.274, 7.183, 13.143], [7.917, 2.632, 22.557], [0.97, 7.867, 16.696], [0.227, 2.643, 22.616], [8.089, 0.878, 15.234], [2.338, 7.857, 18.549], [10.189, 6.013, 17.184], [5.068, 6.09, 17.268], [0.225, 9.645, 22.618], [6.625, 4.383, 22.184], [7.599, 7.891, 18.487], [8.981, 0.924, 17.091], [6.537, 0.466, 16.703], [8.944, 8.117, 16.989], [6.448, 6.118, 18.775], [7.873, 4.381, 20.599], [7.917, 9.629, 22.563], [5.152, 4.388, 20.794], [1.375, 7.894, 22.188], [-0.098, 0.89, 20.8], [2.495, 0.944, 18.406], [2.623, 7.9, 20.602], [3.725, 2.632, 18.91], [6.862, 2.414, 15.051], [7.873, 0.88, 20.604], [5.152, 7.891, 20.796], [1.255, 2.595, 18.671], [5.09, 9.626, 17.32], [-0.1, 7.893, 20.802], [4.037, 2.639, 21.083], [6.623, 7.884, 22.187], [3.893, 0.77, 16.943], [6.379, 4.631, 16.766], [1.373, 0.893, 22.192], [7.922, 6.128, 22.557], [9.288, 2.638, 21.086], [6.496, 2.584, 18.436], [5.476, 2.636, 22.611], [2.668, 9.645, 22.562], [2.104, 9.503, 14.987], [0.935, 4.36, 16.908], [7.535, 4.345, 18.537], [10.255, 9.686, 17.268], [10.292, 2.659, 17.261], [1.071, 0.932, 16.757], [3.802, 9.544, 18.912], [7.58, 0.873, 18.57], [2.624, 4.391, 20.598], [2.673, 6.143, 22.552], [2.67, 2.646, 22.56], [9.29, 6.137, 21.085], [7.545, 9.657, 14.419], [9.015, 9.685, 18.965], [3.808, 6.254, 18.889], [9.286, 9.64, 21.089], [6.622, 0.883, 22.189], [1.285, 9.624, 18.613], [5.48, 6.137, 22.608], [4.04, 6.14, 21.08], [8.986, 6.183, 18.875], [-0.098, 4.388, 20.8], [1.274, 6.168, 18.645], [9.351, 6.141, 15.415], [1.378, 4.391, 22.186], [4.036, 9.64, 21.087], [5.475, 9.636, 22.615], [2.623, 0.897, 20.605], [9.768, 4.485, 12.636], [0.342, 3.006, 14.231], [10.068, 10.095, 15.188], [1.32, 1.785, 14.117], [3.644, 1.078, 13.042], [9.256, 8.024, 14.357], [9.615, 2.627, 15.132], [7.031, 8.989, 13.163], [6.095, 7.868, 16.957], [4.386, 10.03, 11.825], [9.02, 2.591, 18.978], [7.892, 4.415, 15.018], [1.101, 0.3, 15.124], [6.443, 9.632, 18.834], [5.196, 2.612, 16.635], [3.499, 7.924, 16.689], [3.786, 4.479, 16.934], [3.639, 8.12, 12.302]]}, "run_times": ["melt and quench of 2 cells with the learned potential PET-MAD, 64 runs (162 atoms): 2,547 to 5,842 s each on 4 vCPUs (AMD EPYC, Intel Xeon).", "r²SCAN relaxation, 128 runs (162 atoms): 96 to 943 s each on 16 vCPUs (AMD EPYC, Intel Xeon).", "HSE06 single point, 4 runs (162 atoms): 410 to 901 s each on 16 vCPUs (AMD EPYC, Intel Xeon)."]}